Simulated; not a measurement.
{"formula": "SrBiBSe4", "space_group": "C2/m", "property": "effective masses", "method": {"name": "r²SCAN+rVV10 without spin–orbit coupling or phonons, as the bare bands' conductivity masses, averaged over each edge's carriers at 300 K", "program": "The DFT code and BoltzTraP2 26.3.1", "known_error": "Without spin–orbit coupling, masses in compounds of Tl, Pb, Bi, Po or At can be far off, and in our tests on two lead chalcogenides were about four times the measured ones or more."}, "notes": ["The layers lie in the ab plane.", "A carrier's mass is the harmonic mean over directions.", "The distance to the next band is the least at one k-point, among the states within 0.1 eV of the edge.", "Spin–orbit coupling on its heavy atoms can change the masses markedly.", "Coordinates of k are in the reciprocal axes of the conventional cell.", "The remaining notes are on the crystal's structure and ground state.", "Without spin–orbit coupling, the gap in r²SCAN+rVV10 of a compound of Pb, Bi or Po can be far wider than the real one, as it is in PbTe and Bi₂Te₃.", "With spin–orbit coupling a gap in r²SCAN+rVV10 is usually too narrow, so it needn't be nearer the real one than the gap without."], "structure": {"cell": {"a": 14.789, "b": 6.506, "c": 7.925, "beta": 102.87}, "sites": [["Sr", "4i", 0.1856, 0, 0.1725], ["Bi", "4i", 0.4595, 0, 0.2438], ["B", "4i", 0.1053, 0, 0.6549], ["Se", "4i", 0.03, 0, 0.8238], ["Se", "4i", 0.3375, 0, 0.9397], ["Se", "8j", 0.1428, 0.2561, 0.5686]], "relaxed_in": "r²SCAN+rVV10", "starting_structure": "a calculated one from the Open Quantum Materials Database"}, "values": {"electron_mass_mₑ": 0.55, "electron_masses_by_direction_mₑ": {"along b": 0.2, "at 6° from a": 3.3, "at 6° from the normal to the ab plane": 5.0}, "electron_mass_within_layers_mₑ": 0.38, "electron_density_of_states_mass_mₑ": 2.7, "effective_density_of_conduction_states_at_300_K_per_cm3": 1.1e+20, "conduction_bottom_at": "near k = (0.63, 0.49, −0.34)", "distance_to_the_next_conduction_band_eV": 0.01, "hole_mass_mₑ": 0.54, "hole_masses_by_direction_mₑ": {"along b": 0.29, "at 3° from [10−1]": 0.54, "at 28° from the normal to the ab plane": 3.8}, "hole_mass_within_layers_mₑ": 0.4, "hole_density_of_states_mass_mₑ": 0.78, "effective_density_of_valence_states_at_300_K_per_cm3": 1.7e+19, "valence_top_at": "zone-boundary point k = (1, 0, 0)", "distance_to_the_next_valence_band_eV": 0.54}, "ground_state": {"method": "r²SCAN+rVV10", "program": "dft", "energy_above_hull_meV_per_atom": 61, "magnetic_order": "none"}, "run_times": {"this_property": ["r²SCAN+rVV10 single point with band energies, 6 runs (14 atoms, 30 k-points): from 10 s (bands at 50 k-points) to 33 s (bands at 270 k-points) on 16 vCPUs (AMD EPYC), summing to 2.3 min.", "r²SCAN+rVV10 single point with band energies (14 atoms, 30 k-points, bands at 1 k-point): 10 s on 4 vCPUs (AMD EPYC).", "BoltzTraP2, band interpolation and Boltzmann transport (14 atoms, 3 bands, 813 irreducible k-points): 35 s on 4 vCPUs (AMD EPYC).", "Together these used 40 vCPU-minutes."]}}